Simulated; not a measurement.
{"property": "adsorption energy", "adsorbate": "Hf(NEtMe)4", "adsorbate_name": "tetrakis(ethylmethylamido)hafnium", "adsorbate_formula": "C12H32HfN4", "surface": "bare β-Mo₂N(001)", "series": ["Adsorption of compounds of Hf on bare β-Mo₂N(001), changing the ligands", "Adsorption of Hf(NEtMe)4 on the bare (100) faces of cubic nitrides and carbides, changing the compound"], "definition": "The energy of the slab with one adsorbate, less those of the relaxed clean slab and the free adsorbate, so that a negative one means binding. It has no zero-point, thermal or spin–orbit term.", "method": "Plane-wave PAW DFT, with a dipole correction and Gaussian smearing of 0.2 eV, extrapolated to none. r²SCAN+rVV10 relaxed the slabs at a cutoff of 570 eV with a shifted 2×2 mesh, and their energies are single points with a Γ-centred 3×3 mesh. rev-vdW-DF2 and vdW-DF2 each relaxed the lowest structure and its references again, with no search of its own (so a looser form may be lower in it) and with the slab scaled to its own lattice, at 510 eV (570 for vdW-DF2). The free adsorbate is in a box, at Γ with 0.01 eV of smearing, relaxed from a conformer that the learned potential OrbMol chose. The DFT code's cutoffs are the middle of a smooth edge, and its single points have its search for lower electronic states. The slab's runs have no spin, though r²SCAN+rVV10 would lower the clean one's free energy at this smearing by 0.04 eV by making it magnetic, which is probably an artefact.", "slab": "The slab was cut from the bulk crystal, with 4 atomic layers. The lowest 2 are held at the bulk's places. The best arrangements from annealing with the learned potential PET-MAD-S were at most 0.01 eV lower in DFT. Its cell has 64 Mo and 32 N, and one adsorbate on one side, which is 0.69 per nm².", "search": "The learned potential PET-MAD with D3 and another learned potential proposed poses from 240 starts and 48 further moves. DFT took a few steps in 10 trials, and went on to relax 4. The search was for the whole molecule, and didn't look for its reactions, whose products may lie much lower. Starts were put in contact, so a barrier may lie between the gas and a structure here.", "known_errors": "Against 5 measured energies of small molecules on RuO₂, IrO₂ and TiN, r²SCAN+rVV10 failed our check. It missed them by 0.47 eV on average (41% of their mean), mostly binding too strongly. The other methods' errors in the energies were 31% in rev-vdW-DF2, 17% in vdW-DF2 and 36% in RPBE. None of those adsorbates had Hf. Against the RPA on its own structures, on Cu, Ru, Mo and TiN, r²SCAN+rVV10 bound molecules more strongly by 0.42 eV on average (44%, in 38 cases), and atoms and radicals by 0.45 eV (12%, in 17). rev-vdW-DF2 did so by 21% and 13%. In 70 random cases, two searches that were at least as thorough as this one differed by over 0.05 eV in five (by up to 1.2 eV, or about 50%), and in a sixth only one of them found a minimum with the molecule whole. So a lower structure is missed in a few per cent or more. In 25 cases, 1.3 to 2 times the area moved the energy by 0.02 eV on average (1%), and 0.19 at most. On ten metallic faces two more held layers moved CO's and O's energies by 0.06 eV on average (2%), and by 0.13 at most.", "notes": ["The energies here count from a higher, metastable form."], "adsorption_energy_eV": {"r²SCAN+rVV10": -3.91, "rev-vdW-DF2": -3.33, "vdW-DF2": -2.01}, "agreement": "The 3 functionals agree on the sign. They span 1.90 eV, or 49% of r²SCAN+rVV10's value.", "log10_of_the_desorption_rate_per_s": {"about": "Only an estimate, which takes the binding energy for the barrier. Its prefactor of 1e16 per second is assumed, and could be off by two or three powers of ten. Each 0.1 eV of error in the energy is about another, and r²SCAN+rVV10 mostly binds too strongly, so the true rate is probably higher, and may lie outside the range. A reaction may come first.", "150 °C": {"r²SCAN+rVV10": -31, "range_over_the_functionals": [-31, -8]}, "300 °C": {"r²SCAN+rVV10": -18, "range_over_the_functionals": [-18, -2]}}, "in_r²SCAN+rVV10": {"geometry": {"about": "A bond here is a distance within 0.4 Å of the sum of two covalent radii, or 0.3 Å with H.", "binding": "Its Hf is bonded to 1 Mo of the surface; 3 of its N are each bonded to 1 Mo of the surface.", "bonds_to_the_surface": {"adsorbate Hf (which had bonds to 4 N) to surface Mo (which had 2 N among its neighbours)": {"ang": [2.94], "bond_index_ICOBI": [0.32]}, "adsorbate N (which had bonds to 2 C and 1 Hf) to surface Mo (which had 3 N among its neighbours)": {"ang": [2.23, 2.29], "bond_index_ICOBI": [0.45, 0.41]}, "adsorbate N (which had bonds to 2 C and 1 Hf) to surface Mo (which had 2 N among its neighbours)": {"ang": [2.34], "bond_index_ICOBI": [0.33]}}, "height_of_its_lowest_N_over_the_outermost_Mo_and_N_ang": 2.09, "its_most_changed_bonds_free_and_adsorbed_ang": {"Hf–N": [[2.032, 2.204], [2.047, 2.219], [2.038, 2.179], [2.05, 2.095]], "C–N": [[1.448, 1.479], [1.451, 1.481], [1.45, 1.479], [1.451, 1.472]], "C–H": [[1.098, 1.12], [1.091, 1.113], [1.091, 1.11], [1.095, 1.111]]}, "largest_move_in_the_slab_but_for_H_ang": {"N": 0.17}, "shortest_distance_to_its_periodic_images_ang": 2.78}, "parts_of_the_energy_eV": {"straining_the_slab": 0.67, "straining_the_adsorbate": 2.67, "between_its_periodic_images_without_the_slab": -0.06, "joining_the_two_in_those_shapes": -7.19}, "rVV10's_term_within_the_whole_eV": -1.68, "bader_charges_e": {"net_on_the_adsorbate's_atoms": -0.39, "at_its_closest_bonds_before_and_after": {"adsorbate Hf (which had bonds to 4 N)": [2.41, 2.19], "surface Mo (which had 3 N among its neighbours)": [0.94, 1.01], "adsorbate N (which had bonds to 2 C and 1 Hf)": [-1.27, -1.23], "surface Mo (which had 2 N among its neighbours)": [0.62, 0.62]}}, "dipole_of_the_free_adsorbate_debye": 0.35, "work_function_clean_and_covered_eV": [3.79, 2.68], "d_band_centre_of_the_clean_site_from_the_fermi_level_eV": {"Mo": -0.34}, "other_relaxed_structures": [{"binding": "Its Hf is bonded to 1 N of the surface; 3 of its N are each bonded to 1 Mo of the surface; 1 of its H is bonded to 1 Mo of the surface.", "closest_bonds": ["adsorbate Hf (which had bonds to 4 N) to surface N (which had bonds to 5 Mo), 2.24 Å", "adsorbate N (which had bonds to 2 C and 1 Hf) to surface Mo (which had 3 N among its neighbours), 2.25 Å"], "energy_from_the_same_zero_eV": -3.91}, {"binding": "3 of its N are each bonded to 1 Mo of the surface; 1 of its H is bonded to 1 Mo of the surface.", "closest_bonds": ["adsorbate N (which had bonds to 2 C and 1 Hf) to surface Mo (which had 3 N among its neighbours), 2.26 Å", "adsorbate N (which had bonds to 2 C and 1 Hf) to surface Mo (which had 3 N among its neighbours), 2.30 Å"], "energy_from_the_same_zero_eV": -3.84}, {"binding": "Its Hf is bonded to 1 Mo and 1 N of the surface; 3 of its N are each bonded to 1 Mo of the surface; 1 of its C is bonded to 1 Mo of the surface.", "closest_bonds": ["adsorbate Hf (which had bonds to 4 N) to surface Mo (which had 2 N among its neighbours), 2.95 Å", "adsorbate Hf (which had bonds to 4 N) to surface N (which had bonds to 5 Mo), 2.26 Å"], "energy_from_the_same_zero_eV": -3.77}], "structure": {"about": "In Å, from the slab's nearest atom, with z along the outward normal.", "cell_ang": [[12.014, 0.0, 0.0], [0.0, 12.014, 0.0], [0.0, 0.0, 30.0]], "adsorbate": ["Hf 1.04 -4.96 2.55", "C -2.31 -6.17 4.12", "C -1.95 -6.26 2.64", "N -0.52 -6.46 2.31", "C -0.24 -7.87 2.64", "H -2.10 -7.09 4.66", "H -1.76 -5.36 4.60", "H -3.38 -5.97 4.20", "H -2.32 -5.35 2.16", "H -2.51 -7.12 2.20", "H 0.78 -8.16 2.42", "H -0.43 -8.11 3.69", "H -0.95 -8.52 2.08", "C 0.23 -0.42 2.80", "C 0.89 -1.78 3.05", "N 0.17 -2.94 2.47", "C -1.17 -2.96 3.08", "H -0.32 -0.04 3.66", "H -0.56 -0.53 2.02", "H 0.96 0.34 2.51", "H 1.91 -1.78 2.66", "H 0.95 -1.92 4.14", "H -1.76 -2.08 2.77", "H -1.11 -2.98 4.17", "H -1.73 -3.83 2.74", "C 1.06 -3.27 6.41", "C 1.85 -4.04 5.35", "N 1.10 -5.07 4.64", "C 0.73 -6.13 5.56", "H 0.77 -3.92 7.24", "H 0.15 -2.84 5.99", "H 1.67 -2.46 6.82", "H 2.28 -3.33 4.63", "H 2.72 -4.50 5.86", "H 0.36 -7.00 5.02", "H -0.05 -5.83 6.27", "H 1.60 -6.46 6.15", "C 5.51 -5.58 2.93", "C 4.07 -5.08 3.09", "N 3.04 -5.90 2.41", "C 3.12 -7.24 3.03", "H 5.88 -6.09 3.82", "H 6.20 -4.77 2.69", "H 5.56 -6.36 2.13", "H 3.99 -4.06 2.70", "H 3.84 -5.05 4.16", "H 2.80 -7.21 4.08", "H 4.13 -7.64 2.98", "H 2.50 -7.95 2.49"], "nearest_atoms_of_the_slab": ["Mo 0.00 0.00 0.00", "Mo 6.00 -5.99 0.00", "Mo 2.99 -5.89 0.18", "Mo -0.07 -9.03 0.07", "N -1.55 -4.46 0.23", "Mo 0.13 -3.01 0.18", "Mo -3.04 -6.06 0.08", "Mo -0.06 -6.05 0.05", "N 1.52 -7.55 0.23", "N 1.56 -1.44 0.30", "N 4.56 -4.45 0.31", "N -1.55 -10.53 0.38", "N -4.53 -7.54 0.39", "Mo 2.99 -9.03 -0.03", "Mo -3.04 -9.04 -0.03", "Mo 3.01 -2.99 0.02", "Mo -3.02 -0.03 0.08", "Mo -3.03 -3.01 -0.03", "Mo 6.05 -2.94 0.08", "Mo 3.07 0.05 0.07", "Mo 5.97 -9.01 0.09", "N -4.51 -1.47 0.41", "N 4.53 -10.50 0.41"]}}, "as_the_other_functionals_relaxed_it": {"rev-vdW-DF2": {"lattice_longer_by_percent": 0.3, "bond_from_its_Hf_to_Mo_ang": 2.94}, "vdW-DF2": {"lattice_longer_by_percent": 2.9, "bond_from_its_Hf_to_Mo_ang": 3.09}}, "orbital_levels_from_the_vacuum_eV": {"about": "An empty level within 1.2 eV of the vacuum is left out.", "r²SCAN+rVV10": {"free_adsorbate": {"highest_filled": -4.68}}}, "runs_below": "They are those on the slab with its adsorbate, and any that ran out of memory. The references' had like inputs, and are left out with their warnings. The first steps were stopped after six on purpose, which the DFT code can call a failure.", "run_times": ["relaxations with a learned potential, and not DFT (145 atoms): 54 s on one shared H100.", "search for poses with the learned potential PET-MAD-S 1.6.0 and D3 (145 atoms): 2,269 s on 16 vCPUs (AMD EPYC).", "r²SCAN+rVV10 first steps from several poses in the DFT code, 3 runs (145 atoms): 1,758 to 3,288 s each on 8 vCPUs (Intel Xeon).", "r²SCAN+rVV10 relaxation, 4 runs (145 atoms): 612 to 1,473 s each on 8 vCPUs (AMD EPYC, Intel Xeon).", "r²SCAN+rVV10 single point, 5 runs (145 atoms): 511 to 852 s each on 16 vCPUs (AMD EPYC, Intel Xeon).", "rev-vdW-DF2 relaxation (145 atoms): 1,556 s on 8 vCPUs (Intel Xeon).", "rev-vdW-DF2 single point (145 atoms): 96 s on 16 vCPUs (AMD EPYC).", "run in the DFT code that needed more memory: 327 s on 8 vCPUs (Intel Xeon).", "vdW-DF2 relaxation (145 atoms): 420 s on 16 vCPUs (AMD EPYC).", "vdW-DF2 single point (145 atoms): 132 s on 16 vCPUs (AMD EPYC)."]}